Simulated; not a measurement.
{"formula": "K2CdSbH", "space_group": "P2_1/m", "property": "spin–orbit splittings at the band edges", "method": {"name": "r²SCAN with spin–orbit coupling", "program": "dft", "known_error": "In our tests on 11 semiconductors with no atom heavier than tellurium, r²SCAN's split-off energies were typically 5% under the measured ones (in Carrier and Wei, arXiv:cond-mat/0403409), while its gaps are usually too narrow, and its spin splittings have had only one test against measurement (Sakano et al., arXiv:1205.3005)."}, "notes": ["The bands, and so the gap, were made self-consistent with spin–orbit coupling, with no atom moved.", "The crystal has an inversion, which with time reversal keeps every level twofold, so no band's spins are split.", "Coordinates of k are in the reciprocal axes of the conventional cell.", "The remaining notes are on the crystal's structure and ground state.", "The gap in r²SCAN+rVV10 is typically 20 to 30% too narrow, by our tests."], "structure": {"cell": {"a": 7.424, "b": 4.794, "c": 8.306, "beta": 107.92}, "sites": [["K", "2e", 0.1242, 0.25, 0.3682], ["K", "2e", 0.2511, 0.25, 0.9509], ["Cd", "2e", 0.5795, 0.25, 0.6773], ["Sb", "2e", 0.6364, 0.25, 0.3273], ["H", "2e", 0.8307, 0.25, 0.8356]], "relaxed_in": "r²SCAN+rVV10", "starting_structure": "a calculated one from the Alexandria database"}, "values": {"r²SCAN_gap_without_the_coupling_eV": 1.23, "r²SCAN_gap_with_the_coupling_eV": 1.16, "valence_top_at": "near k = (0, 0, 0.42)", "conduction_bottom_at": "zone-boundary point k = (0.5, 0, 0)", "valence_spin_splitting_meV": 0, "valence_spin_splitting_coefficient_α_eV_Å": 0, "conduction_spin_splitting_meV": 0, "conduction_spin_splitting_coefficient_α_eV_Å": 0}, "ground_state": {"method": "r²SCAN+rVV10", "program": "dft", "energy_above_hull_meV_per_atom": 2, "magnetic_order": "none"}, "notes_on_the_results": {"notes": ["Without the coupling, neither edge is a threefold level that lies clear of the other bands, so no split-off energy is given."]}, "run_times": {"this_property": ["r²SCAN single point, 2 runs (10 atoms): 9 s (36 k-points) and 23 s (140 k-points) on 4 vCPUs (Intel Xeon).", "r²SCAN single point with band energies (10 atoms, 36 k-points, bands at 93 k-points): 8 s on 16 vCPUs (Intel Xeon).", "r²SCAN single point with band energies, 4 runs (10 atoms, 36 k-points): from 10 s to 12 s (both of those: bands at 10 k-points) on 4 vCPUs (Intel Xeon), summing to 44 s.", "r²SCAN+SOC single point with band energies (10 atoms, 36 k-points, with a search for the band edges over many further k-points): 12 s on 16 vCPUs (Intel Xeon).", "Together these used 10 vCPU-minutes."]}}